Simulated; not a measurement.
{"formula": "ZnGeP2", "space_group": "I-42d", "property": "a calculation that gave no result", "of": "the optical frequencies, with the atoms that move in each", "method": {"name": "lattice dynamics at Γ, starting from the crystal as relaxed in LAK", "program": "VASP 6.6.1", "in_general": "The harmonic frequencies at the zone centre of the primitive cell are calculated in the ground state's own method and magnetic order, for a metal or an insulator. They leave out the longitudinal shift, anharmonicity and the rest of the zone, so they can't show that a crystal is stable. Against 15 or more crystals' measurements, r²SCAN's and HSE06's highest frequency was typically 2 or 3% off, more if soft. Our DFT code gives the force constants, or VASP the forces on displaced atoms, from which our own scripts take them. The scripts impose the crystal's symmetry and the acoustic sum rule, and find the modes."}, "notes": ["Its times may leave out other runs that it had begun."], "structure": {"cell": {"a": 5.525, "c": 10.861}, "sites": [["Zn", "4a", 0, 0, 0], ["Ge", "4b", 0, 0, 0.5], ["P", "8d", 0.2567, 0.25, 0.125]], "relaxed_in": "LAK", "starting_structure": "a measured one from the Crystallography Open Database"}, "notes_on_the_results": {"notes": ["VASP's forces in the displaced cells contradict one another, since two force constants that have to be equal differ by 1.6 eV/Å²."]}, "run_times": {"this_calculation": ["VASP, LAK forces in one displaced cell for Γ phonons, 7 runs (8 atoms, 5×5×5 k-mesh): 74 s to 2.5 min each on 16 vCPUs, summing to 13 min."]}}